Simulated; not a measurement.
{"formula": "Ni2ZrIn", "space_group": "Fm-3m", "property": "surface energy and work function", "of": {"face": "(1 1 0)", "termination": "Ni2ZrIn, with Ni2ZrIn at 2.22 Å beneath it as cut"}, "method": {"name": "r²SCAN on a slab", "program": "dft", "known_error": "In our r²SCAN tests, work functions were 0.2 eV too low on average and up to 0.7 (37 faces of 16 crystals), and five elements' mean surface energies within 21% of measurement; compounds' are untested."}, "notes": ["The slab has no spin, so any moment that Ni would take up at the face is left out.", "The surface stress is rough: in our test on one face of a metal, it went from 0.8 to 1.9 N/m with the mesh and the thickness.", "The cut breaks 14.4 Ni–In (2.71 Å), 14.4 Ni–Ni (3.13 Å), 14.4 Ni–Zr (2.71 Å) and 14.4 Zr–In (3.13 Å) bonds per nm², for the two new faces together.", "The slab is bare and stoichiometric. A learned potential (PET-OMat) chose its cut and starting positions, from which r²SCAN relaxed it. A reconstruction may have been missed, and no other thickness was tried."], "values": {"surface_energy_J_per_m2": 1.62, "work_function_eV": 4.03, "tensile_surface_stress_averaged_over_directions_N_per_m": 2.6, "outer_atoms_move_out_from_slab_middle_A": {"Ni": -0.18, "In": 0.11, "Zr": 0.02}}, "structure": {"cell": {"a": 6.269}, "sites": [["Ni", "8c", 0.25, 0.25, 0.25], ["Zr", "4a", 0, 0, 0], ["In", "4b", 0.5, 0.5, 0.5]], "relaxed_in": "r²SCAN", "starting_structure": "a calculated one from the Materials Project", "slab": {"atoms": 28, "thickness_A": 15.5, "surface_cell": {"a": 4.43, "b": 6.27, "gamma": 90.0}}}, "ground_state": {"method": "r²SCAN", "program": "dft", "energy_above_hull_meV_per_atom": 1, "magnetic_order": "none"}, "run_times": {"this_property": ["The learned potential PET-OMat, first guess at the structure, which DFT may not use (4 atoms): 13 s on 4 vCPUs (Intel Xeon).", "The learned potential PET-OMat, screening and relaxations of candidate slabs, 3 runs (at most 112 atoms): from 19 s (1 face) to 2.1 min (8 faces) on 16 vCPUs, summing to 2.9 min.", "r²SCAN relaxation in a fixed cell, 5 runs (cell with vacuum): from 18 s (16 atoms, 81 k-points, 5 steps) to 89 s (40 atoms, 36 k-points, 5 steps) on 16 vCPUs (AMD EPYC), summing to 3.5 min.", "r²SCAN single point, 6 runs: from 21 s (16 atoms, 169 k-points, cell with vacuum) to 66 s (32 atoms, 104 k-points, cell with vacuum) on 16 vCPUs (AMD EPYC), summing to 4.0 min.", "r²SCAN single point, 4 runs: from 34 s (4 atoms, 3,042 k-points) to 67 s (4 atoms, 3,510 k-points) on 4 vCPUs (AMD EPYC), summing to 3.3 min.", "Together these used 3.0 vCPU-hours.", "These runs were for 5 cuts of its faces together."]}}